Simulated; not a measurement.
{"formula": "TlBiP2S6", "space_group": "P2_1", "property": "lattice thermal conductivity", "of": {"temperature_K": 600}, "method": {"name": "the phonons' Boltzmann equation with three-phonon, four-phonon and isotope scattering, and wave-like tunnelling between branches, on forces from r²SCAN", "program": "The DFT code, phono3py 4.13 and FourPhonon 1.3, with our own scripts for the force constants", "known_error": "In our tests near 300 K, some in PBEsol, crystals that were too anharmonic for this method or had imaginary modes came out at 0.3 to 4 times the measured value."}, "notes": ["Wavevectors q are in the reciprocal axes of the conventional cell.", "The vibrations are calculated without spin–orbit coupling, which can shift them with such heavy atoms.", "The remaining notes are on the crystal's structure and ground state.", "Without spin–orbit coupling, the gap in r²SCAN of a compound of Pb, Bi or Po can be far wider than the real one, as it is in PbTe and Bi₂Te₃.", "With spin–orbit coupling a gap in r²SCAN is usually too narrow, so it needn't be nearer the real one than the gap without."], "caution": "Some of these results are doubtful; see the notes after them.", "values": {"conductivity_W_per_m_K": null}, "structure": {"cell": {"a": 6.684, "b": 7.519, "c": 9.936, "beta": 91.58}, "sites": [["Tl", "2a", 0.1944, 0, 0.0021], ["Bi", "2a", 0.2924, 0.2601, 0.4838], ["P", "2a", 0.1895, 0.7151, 0.3272], ["P", "2a", 0.3004, 0.4904, 0.2006], ["S", "2a", 0.071, 0.3017, 0.7521], ["S", "2a", 0.0903, 0.3001, 0.2304], ["S", "2a", 0.1546, 0.601, 0.5143], ["S", "2a", 0.3309, 0.5732, 0.0143], ["S", "2a", 0.411, 0.9034, 0.328], ["S", "2a", 0.4473, 0.9111, 0.692]], "relaxed_in": "r²SCAN", "starting_structure": "a measured one from the Crystallography Open Database"}, "ground_state": {"method": "r²SCAN", "program": "dft", "energy_above_hull_meV_per_atom": 0, "magnetic_order": "none"}, "notes_on_the_results": {"notes": ["The conductivity isn't settled, since at 600 K the calculated widths of its phonons are on average 11.6% of their frequencies, and we trust this perturbation theory only up to 8%. Without four-phonon scattering, whose calculated rates are unsure once they are so high, the mean width would be 7.6%. The fitted force constants give no imaginary phonon.", "The solution itself came to 0.32 W/(m K), as a mean over directions. That and the figures below may be far off, and count as no values. In our tests, crystals that were too anharmonic mostly came out at 0.4 to 0.9 times their measured conductivities, but CuI at 4 times. The force constants were fitted to the forces in 142 randomly displaced supercells, with Born charges found by perturbation theory with r²SCAN.", "By direction, the solution came to 0.33 W/(m K) along a, 0.31 along b and 0.31 along c, and its principal values are 0.29, 0.31 and 0.35. The lowest lies 38° from c.", "The heat capacity is 1.60 MJ/(m³ K). In displacements as large as classical thermal motion's, the cubic forces are 23% of the harmonic ones. The strongest bonds set that figure, which says little of a loosely held atom. Over all the modes, most of which carry little heat, the phonons' widths are on average 11.6% of their frequencies, and would be 7.6% without four-phonon scattering. Four-phonon collisions make 29% of the scattering of those that carry the heat.", "Half of the heat is carried by phonons below 17 cm⁻¹, and nine tenths below 57, in a spectrum that reaches 657 and whose widest gap runs from 291 to 368. Half is carried by free paths of over 9.7 nm, in modes that hold 0.25% of the heat capacity. Half is carried by phonons that are faster than 1.4 km/s, and half by those that live longer than 6.3 ps. These medians follow whichever modes still carry the heat, so more scattering can raise them.", "By frequency, in steps of 20 cm⁻¹ from zero, the shares of the heat are 59, 26, 5, 1, 2, 1 and 1%, with 5% above 140. By branch, counted from the lowest at each wavevector, the first 6 carry 28, 32, 21, 1, 1 and 1%, and the other 54 together 16%.", "These are the 8 modes with the largest shares of the heat on this mesh of 315 wavevectors, each with its number of equivalent wavevectors, its frequency, speed and lifetime, and their joint share: branch 2 at q = (1/9, 0, 0), ×2, 9 cm⁻¹, 1.9 km/s, 24 ps, 5.4%; branch 3 at q = (1/9, 0, 0), ×2, 16 cm⁻¹, 2.6 km/s, 11 ps, 5.1%; branch 3 at q = (0, 0, 1/5), ×2, 18 cm⁻¹, 2.5 km/s, 6.9 ps, 3.7%; branch 1 at q = (1/9, 0, 0), ×2, 8 cm⁻¹, 1.4 km/s, 26 ps, 3.6%; branch 1 at q = (0, 1/7, 0), ×2, 9 cm⁻¹, 1.4 km/s, 20 ps, 3.3%; branch 3 at q = (1/9, 1/7, 0), ×4, 22 cm⁻¹, 2.2 km/s, 5.2 ps, 3.2%; branch 2 at q = (1/9, 1/7, 0), ×4, 14 cm⁻¹, 1.6 km/s, 8.8 ps, 3.0%; branch 2 at q = (0, 1/7, 0), ×2, 12 cm⁻¹, 1.8 km/s, 11 ps, 2.8%. The modes nearest Γ also stand for the longer waves that the mesh misses, so their shares, and those of the lowest frequencies, depend on the mesh. The four-phonon rates are sampled at random, so the lifetime and share of a mode that is scattered mostly that way can be far off.", "It would be 19% higher without four-phonon scattering, the same with one isotope of each element, and the same by relaxation times. Tunnelling between modes gives 61% of it, or 0.19 W/(m K), which is left out of the shares of the heat above. Our own correction for the longest sound waves, which phono3py's mesh samples poorly, gives 8% of the conductivity. In grains of 100 nm, whose walls scatter every phonon, it is 0.30 W/(m K), or 94% as much. That includes 0.19 W/(m K) of tunnelling, which was calculated again with the walls' scattering added to the modes' widths. Of the heat in those grains, tunnelling aside, half is carried below 18 cm⁻¹ and nine tenths below 81, and the lowest three branches carry 79%. With tunnelling, the conductivity within such a grain is 0.31 W/(m K) along a, 0.30 along b and 0.30 along c. Tunnelling isn't calculated again for the mean values without four-phonon scattering and with one isotope of each element, but is held at 0.19 W/(m K).", "By the fitted force constants, the lowest optical mode at Γ is 31 cm⁻¹, with 53% of its kinetic energy on Tl and 40% on Bi; and the lowest mode of the waves that double the cell, at q = (0, 0, 1/2), is 19 cm⁻¹, moving the atoms mostly along a, with 49% of its kinetic energy on Bi, 28% on S and 14% on Tl. Under 40 cm⁻¹ the fit can be off by tens of cm⁻¹, and can hide a weak instability. A mode can be low because its atoms are heavy, so these shares needn't show which atom is held most loosely.", "At 600 K its phonons are strongly damped. Heat then also shifts their frequencies, which is left out, and can change the value by a third or more.", "A separate calculation of its harmonic spectrum, by frozen waves, found no imaginary mode at its own wavevectors."]}, "run_times": {"this_property": ["Drawing of randomly displaced supercells: 5 s on 4 vCPUs (AMD EPYC).", "r²SCAN single point, 146 runs: from 6 s (60 atoms, 6 k-points) to 71 s (100 atoms, 2×2×2 k-mesh) on 16 vCPUs, summing to 47 min.", "r²SCAN DFPT permittivity and Born charges with their ground state (20 atoms, 36 k-points, further k-points of its own for the field's response): 49 s on 16 vCPUs (AMD EPYC).", "phono3py and FourPhonon, phonon Boltzmann transport with three-phonon scattering and randomly sampled four-phonon processes, after a fit of force constants to given forces (20 atoms, 315 three-phonon q-points): 14 min on 16 vCPUs (AMD EPYC).", "Together these used 16 vCPU-hours."]}}